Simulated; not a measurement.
{"material": "amorphous Y₄₅Ta₂₄Ti₂₂Sc₉ oxide", "nominal_atomic_percent": {"O": 64.91, "Sc": 3.16, "Ta": 8.42, "Ti": 7.72, "Y": 15.79}, "how_its_cells_were_made": "The learned potential PET-MAD-S 1.6 cooled 6 melts of about 101 atoms (starting temperature 3700 to 4400 K) at 81 to 96 K/ps, with its pressure corrected to DFT's, to 45% of their starting temperature, and then to 300 K in a few ps. VASP, in r²SCAN+rVV10 without spin, then relaxed each glass's atoms and volume at 0 K. Springs kept the hot anions from pairing. So fast a quench leaves more disorder than a real glass has, and the composition may really crystallise or unmix.", "cell": "Number 6 of 6. One cell's values scatter about the glass's.", "atoms_in_the_cell": {"O": 67, "Sc": 3, "Ta": 9, "Ti": 8, "Y": 16}, "structure": {"method": "A learned potential's quench, last relaxed in r²SCAN+rVV10 by our DFT code.", "cubic_cell_side_angstrom": 10.936, "positions_angstrom": {"O": [[10.21, 8.73, 7.71], [6.65, 6.16, 6.09], [2.08, 10.42, 8.47], [8.65, 0.14, 6.35], [9.95, 5.81, 4.61], [2.62, 4.18, 8.09], [9.49, 0.24, 8.82], [6.24, 7.47, 3.91], [6.26, 1.6, 6.52], [3.32, 9.97, 0.32], [10.3, 1.94, 4.36], [5.93, 4.98, 1.04], [1.18, 7.5, 4.09], [9.18, 0.4, 0.54], [1.16, 6.55, 1.61], [6.2, 1.38, 9.53], [6.37, 4.79, 3.73], [3.53, 8.18, 8.7], [9.18, 8.08, 10.41], [3.72, 4.52, 3.08], [6.8, 4.04, 7.89], [4.47, 8.16, 5.86], [0.71, 3.69, 6.12], [4.41, 2.75, 1.2], [2.04, 8.22, 6.36], [0.98, 0.7, 10.61], [3.18, 5.76, 10.14], [0.58, 0.83, 6.9], [3.01, 1.88, 7.06], [10.11, 2.87, 0.72], [5.33, 6.34, 8.56], [4.61, 3.86, 6.05], [6.93, 8.62, 7.5], [8.45, 8.16, 5.12], [8.83, 6.24, 7.96], [7.43, 7.6, 1.43], [2.56, 2.3, 4.55], [10.5, 9.84, 5.25], [4.29, 9.75, 3.63], [9.68, 8.25, 2.56], [6.66, 10.02, 5.18], [0.29, 6.14, 7.46], [3.58, 7.26, 3.33], [3.27, 1.94, 9.61], [9.1, 5.53, 1.6], [8.96, 2.81, 9.33], [2.85, 10.43, 5.56], [4.88, 3.95, 9.83], [4.69, 7.43, 0.43], [5.72, 2.2, 3.82], [7.23, 5.72, 10.03], [0.84, 9.09, 0.83], [8.6, 3.65, 3.65], [0.7, 1.1, 2.34], [7.1, 2.56, 1.46], [3.22, 0.79, 2.01], [2.62, 5.47, 5.49], [4.81, 10.59, 7.43], [1.11, 7.46, 9.38], [6.42, 10.17, 1.15], [1.78, 3.84, 0.4], [1.65, 9.68, 3.13], [0.68, 4.21, 3.09], [10.15, 5.59, 10.14], [9.04, 3.72, 6.24], [8.53, 10.66, 3.11], [0.55, 2.52, 8.98]], "Sc": [[2.05, 5.75, 3.36], [10.92, 4.77, 0.97], [8.35, 9.61, 1.28]], "Ta": [[10.25, 7.25, 8.96], [5.68, 3.51, 2.39], [2.66, 3.53, 5.99], [3.31, 9.48, 7.4], [1.73, 10.79, 1.27], [2.91, 8.7, 4.47], [10.19, 3.85, 4.69], [5.15, 5.88, 10.41], [10.13, 1.53, 10.23]], "Ti": [[10.21, 10.59, 7.22], [7.0, 5.84, 7.87], [6.5, 8.24, 5.83], [0.47, 8.14, 2.39], [2.93, 3.82, 9.94], [1.86, 1.3, 8.45], [8.4, 6.56, 0.29], [8.6, 9.98, 4.79]], "Y": [[4.88, 0.66, 0.39], [10.23, 4.15, 7.99], [8.11, 6.36, 3.46], [10.63, 7.54, 5.78], [9.16, 1.79, 2.42], [2.43, 2.8, 2.32], [4.95, 2.55, 8.02], [4.89, 0.51, 5.03], [2.48, 6.41, 7.79], [6.97, 3.41, 5.51], [2.59, 7.93, 10.81], [7.01, 10.88, 7.84], [4.8, 5.89, 4.74], [1.01, 0.55, 4.61], [7.13, 3.32, 10.31], [5.4, 8.48, 2.21]]}}, "density": {"method": "The volume that VASP's r²SCAN+rVV10 gave after the learned potential's quench.", "known_error": "It was 4% from the measured density (root mean square) in 45 oxide glasses and dense films.", "g_per_cm3": 5.89}, "thermal_conductivity": {"method": "Calculated by the harmonic theory of Allen and Feldman, in r²SCAN+rVV10 without spin, by our plane-wave PAW DFT code. That relaxed the cell's atoms again at its volume, to 0.003 eV/Å, and found its force constants by perturbation theory, at 500 eV and Γ. They were interpolated to 4×4×4 wavevectors, with the long-ranged forces of the Born charges. A mode's diffusivity sums its couplings to the others by the heat flux, and we gave that sum's delta function a Gaussian's standard deviation of 1.1 meV, which is four spacings of the lower half of the modes. The modes have Bose–Einstein statistics, and the structure is frozen at every temperature. Anharmonicity, the long free paths of sound waves, any electrons' heat and a film's interfaces are left out.", "known_error": "It usually reads low, and it failed its check on films. For about 55 bulk oxide glasses at room temperature, it gave a median 0.8 of the measured value, and 0.65 to 1.1 for eight in ten. About a quarter of those were measured as diffusivities, which we multiplied by our own heat capacities. For 19 oxide and nitride films the median was 0.8 too, but that range was 0.5 to 1.6, and it predicted the changes between one laboratory's films no better than assuming none. In–Zn and In–Ga–Zn oxides read 0.45 to 0.75, and no oxide of Hf or Zr could be checked. Other temperatures are nearly unchecked, and the cold values can be much lower still, as Si₃N₄'s was at 100 K.", "at_300_k_w_per_m_k": 0.872, "along_x_y_and_z_at_300_k_w_per_m_k": [0.905, 0.886, 0.826], "by_temperature_w_per_m_k": {"100 K": 0.414, "150 K": 0.589, "200 K": 0.717, "250 K": 0.808, "300 K": 0.872, "400 K": 0.952, "500 K": 0.996, "600 K": 1.02}}, "dielectric_response": {"method": "Perturbation theory in r²SCAN+rVV10 by our DFT code, on a shifted 2×2×2 mesh, with the ions' part from the harmonic modes at Γ. One soft mode can dominate that part in a cell.", "known_error": "These weren't themselves checked against measurements. In 356 oxide cells both constants were a median 2% above those of a method in VASP, whose static constant erred by about 25% against measured oxides. That one was 1.6 to 1.8 times too high for five of nine films with much La or Zr, and only 0.4 to 0.6 of the four highest measured constants, those of Nb₂O₅, SrTa₂O₆, LaLuO₃ and a bismuth borate.", "electronic_dielectric_constant": 4.42, "static_dielectric_constant": 20.9, "mean_born_charges_e": {"O": -2.48, "Sc": 4.08, "Ta": 6.06, "Ti": 4.54, "Y": 3.96}}, "run_times": ["r²SCAN+rVV10 relaxation, perturbation theory with a field and Allen–Feldman sums in our DFT code (103 atoms): 687 s on 16 vCPUs (AMD EPYC)."]}